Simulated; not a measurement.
{"formula": "Fe3Pt", "space_group": "Cmcm", "property": "electric field gradients and quadrupole couplings", "method": {"name": "r²SCAN", "program": "dft", "known_error": "These runs use the DFT code's usual PAW data, as the ground state did."}, "notes": ["The gradients are for atoms at rest. Vzz is the tensor's principal value of largest size. A site's number counts its element's sites in the structure's order.", "Spin–orbit coupling is left out, which can move the gradients at and beside Pt. In our tests it moved some heavy elements' by next to nothing, and Bi's in Bi₂Se₃ by over half.", "We haven't compared a gradient at Pt with measurement, so the known error doesn't cover it.", "The gradients are those of the magnetic state, whose order, uneven filling of the orbitals or slight distortion can give a site a gradient or an asymmetry that the structure's symmetry forbids. Where it makes a site's atoms differ, the largest is given.", "The remaining notes are on the crystal's structure and ground state.", "r²SCAN puts the magnetic metals Cr, Fe and Co too low in energy beside many of their compounds, so one that has been made can seem unstable, most of all where that element is among its competing phases.", "r²SCAN can give a metal moments that are too large, or that the real one lacks, and can choose the wrong order."], "caution": "Some of these results are doubtful; see the notes after them.", "structure": {"cell": {"a": 8.234, "b": 6.097, "c": 4.149}, "sites": [["Fe", "4c", 0, 0.1158, 0.25], ["Fe", "8g", 0.2436, 0.3813, 0.25], ["Pt", "4c", 0, 0.651, 0.25]], "relaxed_in": "r²SCAN", "starting_structure": "a calculated one from the Alexandria database"}, "values": {"sites": {"Fe1": {"Vzz_1e21_V_per_m2": -1.94, "asymmetry": 0.99}, "Fe2": {"Vzz_1e21_V_per_m2": 0.61, "asymmetry": 0.01}, "Pt": {"Vzz_1e21_V_per_m2": -2.7, "asymmetry": 0.71, "Vzz_axis": "along b"}}}, "ground_state": {"method": "r²SCAN", "program": "dft", "energy_above_hull_meV_per_atom": 41, "magnetic_order": "ferromagnetic"}, "notes_on_the_results": {"notes": ["By Löwdin's projections in the DFT code, Pt's d orbitals hold 9.02 electrons, and dxy + dx²−y² − (dxz + dyz)/2 − dz² is −0.02, with z along the axis of Vzz. These counts move charge from anions to cations, so they compare only between sites with like neighbours, and to about 0.03 electron. A positive imbalance makes Vzz more positive, but uneven p orbitals, which aren't counted, often outweigh it.", "The gradient at Pt is what is left of large parts that cancel.", "At Fe1 and Fe2, a coarser mesh of k-points may change the gradient by up to a quarter, or by 0.04 × 10²¹ V/m² where it is small.", "Where the asymmetry is near 1, Vzz's sign and axis say little.", "The remaining notes are on the crystal's structure and ground state.", "The crystal lies 41 meV per atom above another structure of this formula, one from Alexandria in space group Pm-3n."]}, "run_times": {"this_property": ["r²SCAN single point with electric field gradients (8 atoms, 3,920 k-points, spin-polarised): 2.0 min on 16 vCPUs (Intel Xeon).", "r²SCAN single point with electric field gradients on a coarser k-mesh as a check (8 atoms, 1,936 k-points, spin-polarised): 69 s on 16 vCPUs (Intel Xeon).", "r²SCAN single point (8 atoms, 768 k-points, spin-polarised): 23 s on 16 vCPUs (AMD EPYC).", "Together these used 57 vCPU-minutes."]}}